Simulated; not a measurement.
{"formula": "CdCr2Se4", "space_group": "Fd-3m", "property": "an insulator's band gap by Slater's half-occupation idea, a semilocal stand-in for GW", "method": {"name": "the DFT-1/2 method, starting from the crystal as relaxed in r²SCAN", "program": "VASP 6.6.1; Quantum ESPRESSO 7.5 for the free atoms' tabulated potentials", "run_in": "PBEsol-1/2", "in_general": "Ferreira, Marques and Teles's method (2008) adds to PBEsol the change in an atom's potential on losing half an electron, cut off to give the widest gap. It is self-consistent, without spin–orbit coupling. Against Tran and Blaha's measured gaps (2017), ours average 0.3 eV too wide for 32 semiconductors (at worst 1.0), and too narrow for five wide-gap oxides (0.5), seven wide-gap halides (1.0), and copper(I) oxide and halides (0.9). Quantum ESPRESSO's atomic code gives that change in the potential, and VASP the levels. Our own scripts trim the change, add it to the PAW data, choose the shells and radii, and find the band edges.", "caveats": ["The method is poor for magnets. In our tests the gaps of Fe₂O₃, MnO and NiO lay 0.6, 1.6 and 3.3 eV under the measured ones, Cr₂O₃'s wasn't widened, and CoO's and EuO's stayed closed. Both spins have the same correction here, but Doumont, Tran and Blaha (2019) did little better on the first five with one that depends on the spin. It can also err the other way: ferromagnetic GdN got a least direct gap of 1.9 eV, for a measured optical gap of 0.9 (Trodahl et al., 2007).", "Its base functional and its rule for d shells were kept here partly because the alternatives overshot measured gaps further, and this crystal may have been among those compared."]}, "notes": ["The method is poor for magnets. In our tests the gaps of Fe₂O₃, MnO and NiO lay 0.6, 1.6 and 3.3 eV under the measured ones, Cr₂O₃'s wasn't widened, and CoO's and EuO's stayed closed. Both spins have the same correction here, but Doumont, Tran and Blaha (2019) did little better on the first five with one that depends on the spin. It can also err the other way: ferromagnetic GdN got a least direct gap of 1.9 eV, for a measured optical gap of 0.9 (Trodahl et al., 2007)."], "caution": "Some of these results are doubtful; see the notes after them.", "structure": {"origin_choice": 2, "cell": {"a": 10.81}, "sites": [["Cd", "8a", 0.125, 0.125, 0.125], ["Cr", "16d", 0.5, 0.5, 0.5], ["Se", "32e", 0.2646, 0.2646, 0.2646]], "relaxed_in": "r²SCAN", "starting_structure": "a measured one from the Crystallography Open Database"}, "values": {"band_gap_in_PBEsol-1/2_in_eV": 1.0, "excess_of_the_least_direct_gap_over_the_band_gap_in_PBEsol-1/2_in_eV": 0.05}, "notes_on_the_results": {"notes": ["Band gap in PBEsol-1/2, by VASP, on the structure and in the magnetic order that r²SCAN gave: 1.00 eV, indirect, from a point near k = (0.59, 0.59, 0) to a point near k = (0.89, 0, 0). Both edges belong to the majority spin. The least direct gap within one spin is 1.05 eV, at a point near k = (0.8, 0, 0). It began from free atoms with the ground state's moments, so a shell that has a choice of orbitals may have filled others than the ground state's. Here k is in the reciprocal axes of the conventional cell.", "In plain PBEsol, the valence top's projection on the atoms' orbitals is 86% Se p. Cr 3d came to hold a quarter of it once another shell had been corrected. Half an electron was taken from each of Se 4p and Cr 3d.", "The radii were scanned on a coarser k-mesh, where plain PBEsol gives a gap of 0.30 eV. With Se 4p's potential cut off at 1.60, 1.87 and 2.19 Å, the gap is 0.94, 1.00 and 0.88 eV, against 0.13 without it, so 1.82 Å was taken, at the peak of a curve through those. With Cr 3d's potential cut off at 2.11, 2.47 and 2.89 Å, the gap is 0.97, 1.00 and 0.98 eV, against 0.94 without it, so 2.49 Å was taken, at the peak of a curve through those.", "With the correction, the projection is 68% Cr d and 27% Se p at the valence top, and 77% Cr d at the conduction bottom. Both edges have much Cr d in them. The correction lowers all of a shell's orbitals alike, so the method is unreliable for such a gap.", "Band gap in r²SCAN itself, by our DFT code in the ground state: 0.88 eV, indirect, from Γ to a point near k = (0.86, 0, 0).", "Moments within atomic spheres in PBEsol-1/2: Cr 2.88 μB (r²SCAN has 2.96)."], "on_the_method": {"caveats": ["The least direct gap within one spin is 1.05 eV, at a point near k = (0.8, 0, 0). It began from free atoms with the ground state's moments, so a shell that has a choice of orbitals may have filled others than the ground state's.", "With the correction, the projection is 68% Cr d and 27% Se p at the valence top, and 77% Cr d at the conduction bottom. Both edges have much Cr d in them. The correction lowers all of a shell's orbitals alike, so the method is unreliable for such a gap."]}}, "run_times": {"this_calculation": ["VASP, PBEsol-1/2 ground state and band-edge search, with the coarser runs that choose the correction (14 atoms, 4×4×4 k-mesh, spin-polarised): 19 min on 16 vCPUs (AMD EPYC)."]}}